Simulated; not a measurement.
{"formula": "Cs3Np3ZrS8", "space_group": "R-3m", "property": "orbital make-up of the electronic states", "method": {"name": "r²SCAN+rVV10, with Löwdin's projections of the states", "program": "our DFT code", "known_error": "In our tests on 61 crystals, our DFT code and VASP agreed within 0.05 eV on a centre and 1 point on a share nine times in ten, but another choice of orbitals often changes a share by 10 to 60% of itself, and typically moves a centre by 0.1 eV, or by 0.3 for an early metal's d and 0.7 for a metal's p."}, "notes": ["Our DFT code projects the states on free atoms' orbitals, made orthogonal by Löwdin's method, and our own script averages over energy, so counts and shares are approximate.", "A shell's centre is the mean energy of the middle 80% of its filled states, over all its element's atoms, and its marks are the means around their 10% and 90% points. Its count includes its share of the bonds, so a formally empty shell has one too.", "Energies are from the valence-band top, and states are counted down to −12 eV, or −17 for Cs 5p, Np 6d, Zr 4d and S 3p. A shell may have gaps between its marks, so its centre is a mean and needn't be a level. Weight in a distant band can pull a mark far out, and the centre too.", "In reality the 5f states of Np are much changed by spin–orbit coupling and by correlation, which are left out, so their figures are only a rough guide.", "The shares of the highest filled and the lowest empty state are means over any states that are degenerate with them. Those within 0.3 eV can differ, since a flatter band nearby can outweigh that state.", "The rest of the states lies in shells that aren't named, such as most elements' outer s, or in no orbital, as between the atoms. Most metals' empty p shells aren't projected on, so their neighbours' counts and shares take in part of that weight.", "The empty d shell of Cs isn't projected on, so the other atoms' shares take in part of that weight.", "The d shell of Np is wide enough to take in part of the neighbours' states, so its weight in the filled states can be too high.", "These states are calculated without spin–orbit coupling, which would split Cs 5p.", "The remaining notes are on the crystal's structure and ground state.", "A partly filled 5f shell has several states in r²SCAN, and a calculation can end in one that is up to 0.1 eV per atom above the lowest, with another gap and another ranking of the magnetic orders.", "The ground state's moments on neptunium are the spins alone, without the orbital moments that spin–orbit coupling brings. The real moments on neptunium, and their order, may be quite different, or they may vanish.", "r²SCAN puts the filled 5f levels of neptunium too high and the empty ones too low, so the real gap may be much wider than r²SCAN's.", "With spin–orbit coupling a gap in r²SCAN+rVV10 is usually too narrow, so it needn't be nearer the real one than the gap without.", "r²SCAN+rVV10 can choose the wrong magnetic order, or give one to a crystal that really has none."], "caution": "The crystal's structure or ground state is in some doubt; see the notes after the results.", "values": {"filled_shells": {"Cs 5p": {"electrons_per_atom": 6.0, "centre_eV": -9.73, "lower_mark_eV": -10.3, "upper_mark_eV": -9.4}, "Np 6d": {"electrons_per_atom": 1.9, "centre_eV": null, "lower_mark_eV": null, "upper_mark_eV": -2.5}, "Np 5f": {"electrons_per_atom": 4.2, "centre_eV": -0.8, "lower_mark_eV": -2.3, "upper_mark_eV": -0.4}, "Zr 4d": {"electrons_per_atom": 2.5, "centre_eV": null, "lower_mark_eV": null, "upper_mark_eV": -2.4}, "S 3p": {"electrons_per_atom": 4.7, "centre_eV": -3.43, "lower_mark_eV": -4.6, "upper_mark_eV": -2.5}}, "shares_within_0.3_eV_of_the_valence_band_top_percent": {"Np 5f": 77, "S 3p": 15, "Np 6d": 4, "Zr 4d": 2, "the rest": 1}, "shares_within_0.3_eV_of_the_conduction_band_bottom_percent": {"Zr 4d": 33, "Np 6d": 32, "S 3p": 13, "Np 5f": 7, "the rest": 15}, "shares_of_the_highest_filled_state_percent": {"Np 5f": 76, "S 3p": 23, "the rest": 1}, "shares_of_the_lowest_empty_state_percent": {"Np 6d": 37, "Zr 4d": 34, "S 3p": 11, "the rest": 19}, "other_spins_edge_below_the_valence_band_top_eV": 2.18, "other_spins_edge_above_the_conduction_band_bottom_eV": 0.33, "top_and_bottom_have_opposite_spins": false}, "structure": {"cell": {"a": 8.112, "c": 24.395}, "sites": [["Cs", "9d", 0.5, 0, 0.5], ["Np", "9e", 0.5, 0, 0], ["Zr", "3a", 0, 0, 0], ["S", "6c", 0, 0, 0.2716], ["S", "18h", 0.1556, 0.8444, 0.0588]], "relaxed_in": "r²SCAN+rVV10", "starting_structure": "a calculated one from the Alexandria database"}, "ground_state": {"method": "r²SCAN+rVV10", "program": "our DFT code", "energy_above_hull_meV_per_atom": 21, "magnetic_order": "ferromagnetic", "kind_of_order_is_decided_in_this_method": false}, "notes_on_the_results": {"notes": ["Part of Np 6d lies far down, among the s bands, which pull its lower mark down to −13.2 eV, and can pull its centre too, which comes out at −5.15 eV, so neither is given as a value.", "Part of Zr 4d lies far down, among the s bands, which pull its lower mark down to −10.2 eV, and can pull its centre too, which comes out at −4.30 eV, so neither is given as a value.", "The highest energy at which Cs 5p holds most of the states is −9.35 eV, and the next band begins 4.10 eV above that.", "The remaining notes are on the crystal's structure and ground state.", "The magnetic order is undecided, since the lowest states are too close to rank with confidence.", "The gap depends on the order: in r²SCAN+rVV10 and on the same k-points, another state, with opposed spins and no net moment, has a gap that is 0.10 eV wider."]}, "run_times": {"this_property": ["Our DFT code, r²SCAN+rVV10 single point with density of states (15 atoms, 5×5×5 k-mesh, 8×8×8 k-mesh for the density of states, spin-polarised): 2.2 min on 16 vCPUs (Intel Xeon)."]}}